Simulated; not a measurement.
{"fragment": "H", "formula": "H", "covered_by": "O*, 9 in the cell, or 8.0 a nm²", "face": "Mo(110)", "about": "Part of a network of reactions for the thermal atomic layer deposition of Mo on itself. The slab was cut from the crystal at rev-vdW-DF2's lattice (a = 3.149 Å), and is 6.7 Å thick, with its lowest 50% of atoms held. In rev-vdW-DF2's tests of this slab with Cl, CO and an adatom, a finer k-mesh than the energies' moved an energy of adsorption by up to 0.03 eV (1.5%), a wider cell (where the site was the same) by 0.02 eV (0.8%), and more held layers by 0.02 eV (0.9%), where the percentages are of those energies' mean size. ", "method": "Plane-wave PAW DFT in our DFT code. rev-vdW-DF2 made the structures and vibrations, from starts that learned potentials proposed, and r²SCAN+rVV10, optB88-vdW and RPBE are single points on those structures. optB88-vdW is close kin to rev-vdW-DF2, so their agreement shows little. RPBE has no dispersion, so it binds large fragments too weakly, to the slab and to each other. A star marks what is adsorbed. Energies are electronic, with no zero-point energy unless they say so. PET-MAD ran with D3 dispersion. The slab is Mo64, with its lowest 32 atoms held, in a cell of 1.12 nm² by 20 Å, with a dipole correction. Its k-mesh is 2×2 shifted for structures and 3×3 for energies, which are extrapolated from a Gaussian smearing of 0.2 eV. Each energy had a search for lower electronic states. rev-vdW-DF2's also tested for a magnet, and the other methods have spin only where it found one. In a bond or a structure the slab's atoms are marked (s) and the layer's (l), and z is from the slab's highest atom under the layer alone. Atoms count as bonded within 1.22 times the sum of their covalent radii plus 0.1 Å, and hollows of different stacking aren't told apart. Wavenumbers are with the slab held still, so by the reduced mass the stretch of a bond to one of its atoms is too low, by up to about half where that atom is much the lighter. The layer is held still too, so the stretch of a heavy atom's bond to one of its light atoms can be several times too low. The layer's copies are spectators, and whatever the equation names is added to them. Every structure has that same count, which stay whole on the slab but are arranged anew, and its energy is taken against the layer alone, as its own search arranged it, which needn't be the lowest way. What is added can squeeze the spectators into the rest of a small cell, which can cost more than on a wide face at this coverage. Only a metal atom that is added, bare or in a complex, may bond to spectators, and not if one of its ligands is their like. Any other bond to one counts as another species, and so as another step. Whether such a layer would form, or last at a process's temperature, isn't tested here.", "the_layer_alone_in_rev-vdW-DF2": {"copies_by_their_bonds": {"O to 3 Mo": 9}}, "known_errors": ["Against 9 binding energies of H, O and small molecules on Ru, Rh and Ir, derived from measurements, the mean absolute error was 0.33 eV (29% of the mean size) in rev-vdW-DF2, 0.49 (43%) in r²SCAN+rVV10, 0.33 (29%) in optB88-vdW and 0.29 (25%) in RPBE. In rev-vdW-DF2, all of them were too strong. RPBE's error is mostly that of NH₃ and two alkanes, which it binds too weakly or not at all. In rev-vdW-DF2, 7 differences between them of over 0.2 eV (0.61 on average) were 25% off, and 100% had the right sign. So rev-vdW-DF2 missed our pass mark (0.2 eV and 25%, with differences under 50% off and 85% right in sign). Trends between faces are barely tested. No measured case had a halogen, a precursor or a large ligand, or was on Mo or a compound.", "That check is of clean faces. Among spectators only two values were checked, water's binding among O on Ru and CO's barrier to burning among O on Rh (with 0.44 of a layer, against the measured 0.5), and the mean absolute error was 0.18 eV (20% of the mean size) in rev-vdW-DF2, 0.33 (37%) in r²SCAN+rVV10, 0.18 (21%) in optB88-vdW and 0.27 (30%) in RPBE. These are too few for a pass.", "A lower arrangement may exist. A fragment that is no step's reactant has seldom had such a start.", "Of 161 random states and tops on covered faces, a search twice as long from another seed found one lower by over 0.1 eV for 29 (18%), by 1.12 eV at most, and only a higher one for 25. It found one for 1 of the 2 that had none.", "In 14 random cases with no spin in the narrower cells, VASP's r²SCAN+rVV10 gave the saddles' heights over their two ends within 0.008 eV of this program's on average (1.0% of their mean size), and 0.04 eV at worst."], "search": "The learned potential PET-MAD relaxed 56 starts, and then 32 changes to the lowest. Another learned potential relaxed the lowest again. DFT relaxed 2 of the proposed structures.", "reaction": "0.5 H2(g) → H*", "its_energy_eV": {"covered": {"rev-vdW-DF2": -0.45, "r²SCAN+rVV10": -0.54, "optB88-vdW": -0.41, "RPBE": -0.29, "range": "0.25 eV, 59% of their mean size (0.13 eV without RPBE)", "signs": "agree"}, "clean": {"rev-vdW-DF2": -0.7, "r²SCAN+rVV10": -0.81, "optB88-vdW": -0.67, "RPBE": -0.58}}, "rise_from_the_clean_face_eV": {"rev-vdW-DF2": 0.25, "r²SCAN+rVV10": 0.28, "optB88-vdW": 0.26, "RPBE": 0.29, "range": "0.04 eV, 15% of their mean size (0.03 eV without RPBE)", "signs": "agree"}, "in_rev-vdW-DF2": {"bonded": "H to 3 Mo", "bonded_on_the_clean_face": "H to 3 Mo", "bonds_to_the_slab_Å": {"H1–Mo(s)": [1.91, 1.99, 2.12]}, "bader_charge_e": -0.42, "work_function_eV": {"the_layer_alone": 5.43, "with_it": 5.47}, "wavenumbers_cm-1": "580 974 1231", "to_the_nearest_spectators_Å": ["H1–O(l) 2.68", "H1–O(l) 2.68", "H1–O(l) 3.43"], "structure_Å": "H1 0.00 0.00 0.91; Mo(s) 1.37 0.88 -0.23; Mo(s) -0.31 -1.80 -0.17; Mo(s) -1.32 0.86 -0.16; O(l) 2.68 -0.03 0.99; O(l) -2.67 -0.18 0.99; O(l) -0.80 -3.33 1.04"}, "run_times": ["a search for a fragment's layers with the learned potential PET-MAD (89 atoms): 1,288 s on 16 vCPUs (AMD EPYC).", "anneals by molecular dynamics, and relaxations with a learned potential, and not DFT (73 atoms): 126 s on one shared H100.", "relaxations with a learned potential, and not DFT, 2 runs (73 to 74 atoms): 1 s each on one shared H100.", "rev-vdW-DF2 relaxation of a slab in our DFT code, 7 runs (73 to 74 atoms): 36 to 74 s each on 16 vCPUs (AMD EPYC).", "rev-vdW-DF2 single point on a slab in our DFT code, with a search for lower electronic states, 4 runs (73 to 74 atoms): 16 to 232 s each on 16 vCPUs (AMD EPYC).", "a search for a fragment's poses with the learned potential PET-MAD (65 atoms): 28 s on 16 vCPUs (AMD EPYC).", "a search for a fragment's poses among spectators with the learned potential PET-MAD (74 atoms): 83 s on 16 vCPUs (AMD EPYC).", "r²SCAN+rVV10 single point on a slab in our DFT code, with a search for lower electronic states, 2 runs (73 to 74 atoms): 93 to 116 s each on 16 vCPUs (AMD EPYC).", "optB88-vdW single point on a slab in our DFT code, with a search for lower electronic states, 2 runs (73 to 74 atoms): 29 to 33 s each on 16 vCPUs (AMD EPYC).", "RPBE single point on a slab in our DFT code, with a search for lower electronic states, 2 runs (73 to 74 atoms): 28 to 29 s each on 16 vCPUs (AMD EPYC).", "rev-vdW-DF2 force constants of an adsorbate by finite differences in our DFT code (74 atoms): 72 s on 16 vCPUs (AMD EPYC)."]}